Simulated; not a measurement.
{"formula": "LiGe2N3", "space_group": "Cmc2_1", "property": "Seebeck coefficient against doping and temperature", "of": {"carriers": "electrons"}, "method": {"name": "Boltzmann equation at a constant relaxation time, on r²SCAN's bands with spin–orbit coupling", "program": "The DFT code and BoltzTraP2 26.3.1", "known_error": "In our only tests with gaps over 1 eV in r²SCAN, on three oxides and TiCoSb, whose gaps reach 2.2 eV, it fell short of all 14 measured coefficients, typically by a third."}, "notes": ["BoltzTraP2 interpolated the bands from 263 k-points that symmetry leaves distinct, and misses further points near the edges by about 2 meV.", "Each mass is that of one parabolic band with as many electrons and the same conductivity or Seebeck coefficient.", "The values without an axis are for grains of all orientations side by side.", "While one sign of carrier conducts, the coefficient depends on how the relaxation time changes with energy, and not on its length. The second set of values has scattering in proportion to the density of states, which in doped crystals missed measurements by more, nearly always falling short, and sometimes had the wrong sign.", "The highest power factor is sought among the dopings of 10¹⁷ to 10²¹ per cm³ that give the coefficient the carriers' own sign, and leave the Fermi level within 0.5 eV of the gap.", "Doping only moves the Fermi level in the static crystal's bands, which is crude at 10²¹ per cm³. Phonon drag and polarons are left out, and whether the crystal can be so doped or so heated isn't calculated.", "The remaining notes are on the crystal's structure and ground state.", "The gap in r²SCAN is typically 20 to 30% too narrow, by our tests."], "caution": "Some of these results are doubtful; see the notes after them.", "values": {"net_doping_per_cm3": [1e+18, 1e+19, 1e+20, 1e+21], "seebeck_coefficient_microvolt_per_K": {"300 K": [-345, -161, -45, null], "600 K": [-436, -243, -88, null], "900 K": [-490, -295, -124, null]}, "seebeck_coefficient_with_scattering_by_density_of_states_microvolt_per_K": {"300 K": [-295, -121, -25, null], "600 K": [-384, -194, -52, null], "900 K": [-436, -242, -78, null]}, "seebeck_coefficient_by_axis_microvolt_per_K": {"a": {"300 K": [-345, -161, -45, null], "600 K": [-435, -242, -87, null], "900 K": [-489, -294, -123, null]}, "b": {"300 K": [-345, -161, -45, null], "600 K": [-435, -243, -87, null], "900 K": [-490, -295, -123, null]}, "c": {"300 K": [-345, -162, -46, null], "600 K": [-436, -243, -88, null], "900 K": [-491, -296, -124, null]}}, "conductivity_over_relaxation_time_1e18_per_ohm_m_s": {"300 K": [0.088, 0.86, 7.8, null], "600 K": [0.084, 0.83, 7.6, null], "900 K": [0.08, 0.8, 7.4, null]}, "conductivity_over_relaxation_time_by_axis_1e18_per_ohm_m_s": {"a": {"300 K": [0.079, 0.78, 6.9, null], "600 K": [0.075, 0.74, 6.8, null], "900 K": [0.072, 0.71, 6.6, null]}, "b": {"300 K": [0.081, 0.8, 7.2, null], "600 K": [0.078, 0.77, 7.0, null], "900 K": [0.074, 0.74, 6.8, null]}, "c": {"300 K": [0.1, 1.0, 9.2, null], "600 K": [0.099, 0.98, 9.0, null], "900 K": [0.095, 0.94, 8.8, null]}}, "fermi_level_above_the_conduction_band_bottom_eV": {"300 K": [-0.04, 0.04, 0.23, null], "600 K": [-0.13, 0.0, 0.22, null], "900 K": [-0.25, -0.06, 0.2, null]}, "conductivity_mass_in_electron_masses": {"300 K": [0.32, 0.33, 0.36, null], "600 K": [0.34, 0.34, 0.37, null], "900 K": [0.35, 0.35, 0.38, null]}, "seebeck_mass_in_electron_masses": {"300 K": [0.31, 0.32, 0.33, null], "600 K": [0.32, 0.32, 0.33, null], "900 K": [0.32, 0.33, 0.34, null]}, "highest_power_factor_over_relaxation_time_1e10_W_per_m_K2_s": {"300 K": 2.3, "600 K": 6.3, "900 K": 11}, "doping_at_that_power_factor_per_cm3": {"300 K": 2e+19, "600 K": 4e+19, "900 K": 8e+19}, "seebeck_coefficient_at_that_power_factor_microvolt_per_K": {"300 K": -130, "600 K": -136, "900 K": -138}, "gap_of_these_bands_eV": 3.48}, "structure": {"cell": {"a": 9.542, "b": 5.514, "c": 5.046}, "sites": [["Li", "4a", 0, 0.158, 0], ["Ge", "8b", 0.1635, 0.3332, 0.4952], ["N", "4a", 0, 0.2016, 0.5971], ["N", "8b", 0.1874, 0.3518, 0.1269]], "relaxed_in": "r²SCAN", "starting_structure": "a calculated one from the Materials Project"}, "ground_state": {"method": "r²SCAN", "program": "dft", "energy_above_hull_meV_per_atom": 0, "magnetic_order": "none"}, "notes_on_the_results": {"notes": ["The bands have a gap of 3.48 eV, against a gap of 3.48 eV without spin–orbit coupling.", "Within 0.3 eV of their bottom, the conduction bands have minima at Γ (one valley).", "A null Seebeck coefficient at one doping is where the Fermi level would lie over 0.5 eV beyond the gap, which wasn't calculated."]}, "run_times": {"this_property": ["r²SCAN+SOC single point with band energies, 3 runs (12 atoms, 72 k-points): from 12 s (bands at 86 k-points) to 20 s (bands at 147 k-points) on 16 vCPUs (AMD EPYC), summing to 49 s.", "BoltzTraP2, band interpolation and Boltzmann transport (12 atoms, 14 bands, 263 irreducible k-points): 7 s on 4 vCPUs (Intel Xeon).", "BoltzTraP2, band interpolation and search for valleys (12 atoms, 14 bands, 263 irreducible k-points): 3 s on 4 vCPUs (Intel Xeon).", "Together these used 14 vCPU-minutes."]}}